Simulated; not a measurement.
{"formula": "SrCaSi", "space_group": "P4/nmm", "property": "Bader charges", "method": {"name": "r²SCAN, with Bader's analysis of the density", "program": "our DFT code", "known_error": "In our tests on over 100 crystals, our DFT code's and VASP's mean charges of an element differed by 0.01 e in the median, and by about 0.3 e at most, in perchlorates, where our DFT code's match a calculation with all the electrons."}, "notes": ["A Bader charge is not an oxidation state: in a salt it's usually smaller, and in an alloy it also counts how the atoms share the space.", "Our own script averages the atoms' charges, and gives any maximum of the density on a bond between two like atoms of a non-metal or metalloid to those atoms."], "values": {"mean_charges_e": {"Sr": 1.28, "Ca": 1.36, "Si": -2.64}, "mean_basin_volumes_Å3": {"Sr": 23.8, "Ca": 17.5, "Si": 59.5}}, "structure": {"origin_choice": 2, "cell": {"a": 5.224, "c": 7.392}, "sites": [["Sr", "2a", 0.75, 0.25, 0], ["Ca", "2b", 0.75, 0.25, 0.5], ["Si", "2c", 0.25, 0.25, 0.2639]], "relaxed_in": "r²SCAN", "starting_structure": "a calculated one from the Alexandria database"}, "ground_state": {"method": "r²SCAN", "program": "our DFT code", "energy_above_hull_meV_per_atom": 60, "magnetic_order": "none"}, "notes_on_the_results": {"notes": ["The remaining notes are on the crystal's structure and ground state.", "The crystal lies 60 meV per atom above another structure of this formula, a measured one (COD 1528697) in space group Pnma.", "At its size, the gap in r²SCAN is typically 20 to 40% too narrow, by our tests, and can be under half the real one."]}, "run_times": {"this_property": ["Our DFT code, r²SCAN single point with Bader charges (6 atoms, 245 k-points): 7 s on 4 vCPUs (Intel Xeon)."]}}